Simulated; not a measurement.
{"formula": "Ca2Zn4Ge3Si", "space_group": "P-4m2", "property": "electric field gradients and quadrupole couplings", "method": {"name": "r²SCAN", "program": "dft", "known_error": "In our tests on 74 crystals, 83 quadrupole couplings of various elements lay typically 10% from the measured ones, and within 25% four times in five, though small ones can be far off."}, "notes": ["The gradients are for atoms at rest. Vzz is the tensor's principal value of largest size. A coupling is the size of eQVzz/h, for the isotope's tabulated quadrupole moment Q (Stone, IAEA, INDC(NDS)-0833, 2021). A site's number counts its element's sites in the structure's order."], "caution": "Some of these results are doubtful; see the notes after them.", "structure": {"cell": {"a": 4.213, "c": 10.577}, "sites": [["Ca", "2g", 0, 0.5, 0.2503], ["Zn", "1a", 0, 0, 0], ["Zn", "1b", 0.5, 0.5, 0], ["Zn", "2g", 0, 0.5, 0.6335], ["Ge", "1c", 0.5, 0.5, 0.5], ["Ge", "2g", 0, 0.5, 0.8621], ["Si", "1d", 0, 0, 0.5]], "relaxed_in": "r²SCAN", "starting_structure": "a calculated one from the Alexandria database"}, "values": {"sites": {"Ca": {"Vzz_1e21_V_per_m2": 0.99, "asymmetry": 0.13, "isotope": "43Ca", "quadrupole_coupling_size_MHz": 0.975, "highest_NQR_line_MHz": 0.209}, "Zn1": {"Vzz_1e21_V_per_m2": -2.34, "asymmetry": 0.0, "Vzz_axis": "along c", "isotope": "67Zn", "quadrupole_coupling_size_MHz": 6.89, "highest_NQR_line_MHz": 2.07}, "Zn2": {"Vzz_1e21_V_per_m2": -2.31, "asymmetry": 0.0, "Vzz_axis": "along c", "isotope": "67Zn", "quadrupole_coupling_size_MHz": 6.82, "highest_NQR_line_MHz": 2.05}, "Zn3": {"Vzz_1e21_V_per_m2": -2.71, "asymmetry": 0.42, "Vzz_axis": "along c (towards a neighbouring Ge)", "isotope": "67Zn", "quadrupole_coupling_size_MHz": 8.01, "highest_NQR_line_MHz": 2.33}, "Ge1": {"Vzz_1e21_V_per_m2": -12.2, "asymmetry": 0.0, "isotope": "73Ge", "quadrupole_coupling_size_MHz": 57.9, "highest_NQR_line_MHz": 9.65}, "Ge2": {"Vzz_1e21_V_per_m2": null}, "Si": {"Vzz_1e21_V_per_m2": -4.17, "asymmetry": 0.0}}}, "ground_state": {"method": "r²SCAN", "program": "dft", "energy_above_hull_meV_per_atom": 40, "magnetic_order": "none"}, "notes_on_the_results": {"notes": ["In 10²¹ V/m², Vzz comes out as +0.07 (asymmetry 0.61) at Ge2. That isn't given as a value, since it changes much with the k-points.", "At Ca, Ge1 and Si, a coarser mesh of k-points may change the gradient by up to a quarter, or by 0.04 × 10²¹ V/m² where it is small."]}, "run_times": {"this_property": ["r²SCAN single point with electric field gradients (10 atoms, 2,250 k-points): 27 s on 16 vCPUs (AMD EPYC).", "r²SCAN single point with electric field gradients (10 atoms, 968 k-points): 40 s on 4 vCPUs (AMD EPYC).", "Together these used 9.9 vCPU-minutes."]}}